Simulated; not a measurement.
{"title": "Ligand's removal by a reducing agent's fragment, on bare Ir(111): first SiMe₃F dissociates at its bond to F; and in this step the two parts join again and leave", "sort": "ligand's removal by a reducing agent's fragment", "process": "Steps of this sort occur in the reducing step of a metal's deposition. These molecules and this surface are one of many combinations that were calculated for comparison, and need not be a working process.", "equation": "F* + SiMe₃* → SiMe₃F", "notation": "A star marks what is bound to the surface. Me is methyl.", "surface": "bare Ir(111), carrying the product of SiMe₃F → SiMe₃* + F*. Its Si atom is bonded to one Ir of the face's own", "molecules": ["SiMe₃F, fluorotrimethylsilane"], "series": [{"series": "on several surfaces: first SiMe₃F dissociates at its bond to F; and in this step the two parts join again and leave", "what_changes": "the surface", "here": "bare Ir(111)"}, {"series": "on bare Ir(111): first SiMe₃L dissociates at its bond to L; and in this step the two parts join again and leave", "what_changes": "the ligand L", "here": "F"}, {"series": "on bare Ir(111): first a precursor of Si dissociates at its bond to F; and in this step the two parts join again and leave", "what_changes": "the rest of the precursor", "here": "SiMe₃F"}], "method": {"slab": "The slab was cut from the bulk crystal, with 4 atomic layers. The lowest 2 are held at the bulk's places. The cell has r²SCAN+rVV10's own lattice constants. For this record DFT relaxed all but the 32 held atoms of the slab's 78 (Ir₆₄SiC₃H₉F), in a periodic cell of 10.84 by 10.84 Å at 120° (1.02 nm²) that is 25 Å high.", "dft": "Plane-wave PAW DFT in our DFT code, with a cutoff of 570 eV (around which the plane waves fade out), a 3×3 mesh of k-points shifted from Γ by 0.5 and 0.5 of a step, Gaussian smearing of 0.2 eV and a dipole correction. Each gas is one molecule in a box, at the same cutoff. Structures were converged on r²SCAN+rVV10's own forces, to 0.03 eV/Å unless a doubt says otherwise, by our optimiser, in which a learned potential only chooses the next point. Each energy is then a single point with a search for lower electronic states, magnetic ones included. The values in rev-vdW-DF2 and RPBE are such single points on r²SCAN+rVV10's structures, and not those methods' own minima or saddles. RPBE has no dispersion term, so can put a state that dispersion binds, as it does a large adsorbed molecule, far too high.", "search": "Paths were searched with the potential PET-MAD (PET-MAD-S 1.6, learned from r²SCAN without spin), with D3(BJ) added. From 1 choice of reacting atoms it relaxed 190 poses with the bonds half made, tried to climb from 4 of them to saddles, and drove the bonds from 20 other starts, and found 20 paths, repeats included. A second learned potential made 116 further searches for saddles. 7 of the lowest paths were then tried in DFT. The record gives one that runs downhill from the gas if there is one, and otherwise the lowest, preferring those without side reactions. Each saddle has a negative curvature in DFT, and was followed down on both sides. A lower path, or another reaction altogether, may exist.", "zero_point_terms": "They are harmonic, from the vibrations of 16 atoms at and around the reacting bonds, with all the others held. Each is for r²SCAN+rVV10's own states, and needn't suit a method whose value is between others.", "warnings": "The optimiser's points go through the program's interface for dynamics, which can warn of a trajectory's energy whenever the search jumps to an unrelated structure. A real change of electronic state at a given structure shows against its single point, and is then listed as a doubt."}, "known_errors": ["This sort of step hasn't been checked against measurements. Where 17 of our saddles' energies from the gas were set against experiments, mostly for small molecules on silicon and metals, r²SCAN+rVV10 was off by 0.38 eV on average (70% of their mean size), and too low in 16. On the same structures the error was 0.30 eV (55%) in rev-vdW-DF2, 0.28 eV (51%) in RPBE.", "In 97 random steps of this kind, searched with one potential, a second search with twice the tries found a path more than 0.1 eV lower, or one with no barrier, in 16, where barriers averaged 0.9 eV. Three slower ones hadn't ended, and neither search can find a mechanism that wasn't among its routes.", "On our structures, mostly of non-metals, VASP's single points repeated 133 of r²SCAN+rVV10's barriers to 0.008 eV on average (1% of their mean size), and 159 reaction energies to 0.012 eV (1%). A finer k-mesh moved such values by under 0.01 eV on average (under 1%), and by 0.17 eV at most.", "Energies are electronic ones, extrapolated to no smearing, with no zero-point, thermal or entropy terms and no spin–orbit coupling. They hold for this slab and coverage, and the slab's size wasn't varied for this case."], "doubts": ["Some of these results are doubtful; see the notes after them."], "reacting_bonds": {"site_and_mechanism": "from neighbouring sites", "bonds_to_form": ["Si65–F78"], "bonds_free_to_break_or_stay": ["Si65–Ir63", "F78–Ir53"]}, "outcome": "Two saddles were found on the path. The path's largest rise is from the path's end to the products apart.", "values": [{"quantity": "barrier", "definition": "The energy of saddle 2 less that of the surface before the step. It's the path's largest rise from a minimum to a later saddle.", "eV": {"r²SCAN+rVV10": 0.55, "rev-vdW-DF2": 0.55, "RPBE": 0.66}, "agreement": "The slab's 2 methods with dispersion span 0.00 eV, or 0% of r²SCAN+rVV10's value.", "zero_point_term_to_add_eV": {"r²SCAN+rVV10": -0.01}}, {"quantity": "reverse barrier, with further reactions", "definition": "The energy of saddle 2 less that of the path's end. It's the largest such rise on the way back from the path's end. It isn't that of the equation as written, since other bonds have changed too (in the path's end, Ir52–C74, Ir58–Si65 and Ir63–C74 formed, and Si65–C74 parted).", "eV": {"r²SCAN+rVV10": 1.25, "rev-vdW-DF2": 1.1, "RPBE": 0.99}, "agreement": "The slab's 2 methods with dispersion span 0.15 eV, or 12% of r²SCAN+rVV10's value.", "zero_point_term_to_add_eV": {"r²SCAN+rVV10": 0.0}}, {"quantity": "largest rise, with further reactions", "definition": "Each method's own largest rise from one state to a later one, between the reactants and the products, among the states that it calculated. In r²SCAN+rVV10 it's from the path's end to the products apart. It isn't that of the equation as written, since other bonds have changed too (in the path's end, Ir52–C74, Ir58–Si65 and Ir63–C74 formed, and Si65–C74 parted).", "eV": {"r²SCAN+rVV10": 0.61, "rev-vdW-DF2": 0.55, "RPBE": 0.66}, "agreement": "The slab's 2 methods with dispersion span 0.06 eV, or 10% of r²SCAN+rVV10's value.", "zero_point_term_to_add_eV": {"r²SCAN+rVV10": 0.03}}, {"quantity": "reaction energy", "definition": "The energy of the products apart less that of the surface before the step. It's negative where the step releases energy. The surface after was relaxed from this path's end, and may not be in its lowest form.", "eV": {"r²SCAN+rVV10": -0.09, "rev-vdW-DF2": -0.31, "RPBE": -1.49}, "agreement": "The slab's 2 methods with dispersion agree on the sign, and span 0.22 eV. RPBE, without dispersion, has the same sign as r²SCAN+rVV10.", "zero_point_term_to_add_eV": {"r²SCAN+rVV10": 0.02}}, {"quantity": "reaction energy before anything leaves, with further reactions", "definition": "The energy of the path's end less that of the surface before the step. It isn't that of the equation as written, since other bonds have changed too (in the path's end, Ir52–C74, Ir58–Si65 and Ir63–C74 formed, and Si65–C74 parted).", "eV": {"r²SCAN+rVV10": -0.7, "rev-vdW-DF2": -0.55, "RPBE": -0.34}, "agreement": "The slab's 2 methods with dispersion agree on the sign, and span 0.15 eV, or 21% of r²SCAN+rVV10's value. RPBE, without dispersion, has the same sign as r²SCAN+rVV10.", "zero_point_term_to_add_eV": {"r²SCAN+rVV10": -0.01}}, {"quantity": "desorption energy of what leaves, with further reactions", "definition": "The energy of the products apart less that of the path's end. It includes the surface's relaxation afterwards, and no barrier to it was searched for. It isn't that of the equation as written, since other bonds have changed too (in the path's end, Ir52–C74, Ir58–Si65 and Ir63–C74 formed, and Si65–C74 parted).", "eV": {"r²SCAN+rVV10": 0.61, "rev-vdW-DF2": 0.24, "RPBE": -1.15}, "agreement": "The slab's 2 methods with dispersion agree on the sign, and span 0.37 eV, or 61% of r²SCAN+rVV10's value. RPBE, without dispersion, has the opposite sign to r²SCAN+rVV10.", "zero_point_term_to_add_eV": {"r²SCAN+rVV10": 0.03}}], "rate_constants": {"about": "log₁₀ of rates in s⁻¹ over one saddle at one site, by harmonic transition-state theory. Each takes its method's energies, and r²SCAN+rVV10's quantum vibrations of the atoms that the zero-point terms cover, with those under 50 cm⁻¹ raised to that. The spread is that of the methods with dispersion. It isn't the whole error, since tunnelling, other paths, anharmonic motion and the other atoms' entropy are left out. None is given where a barrier is too low for the theory, or from a molecule that the method binds by under 3kT. They haven't been checked against measurements, and aren't rates of growth or etching.", "tables": [{"of": "From the surface before the step over saddle 2.", "rates": [{"celsius": 100, "log10_per_second": {"r²SCAN+rVV10": 5.4, "rev-vdW-DF2": 5.4, "RPBE": 4.0}, "spread_in_decades": 0.0}, {"celsius": 200, "log10_per_second": {"r²SCAN+rVV10": 7.0, "rev-vdW-DF2": 7.0, "RPBE": 5.9}, "spread_in_decades": 0.0}, {"celsius": 300, "log10_per_second": {"r²SCAN+rVV10": 8.0, "rev-vdW-DF2": 8.0, "RPBE": 7.1}, "spread_in_decades": 0.0}, {"celsius": 400, "log10_per_second": {"r²SCAN+rVV10": 8.7, "rev-vdW-DF2": 8.8, "RPBE": 8.0}, "spread_in_decades": 0.1}]}]}, "notes": ["A separate search over sites and conformers found no product of this equation alone that lies more than 0.05 eV below this path's."], "states": {"about": "All of these are r²SCAN+rVV10's, unless a key names another method. An atom's number is its place in the cell, and a bonded neighbour is any atom within about 1.3 times the sum of the covalent radii, which at a saddle can be a mere contact. Energies count from the surface before the step, with any arriving gas far away. An imaginary wavenumber is from DFT's curvature along a direction that the optimiser's model gave, so its size is a lower limit. Where a molecule has no bound empty level, its LUMO is a state of its box. A d band's centre is taken from 10 eV below the Fermi level to 5 eV above. The dipole is the whole cell's, and is positive where its positive end is on top.", "in_order": [{"state": "the surface before the step", "is": "a minimum", "energy_eV": 0.0, "lengths_Å": {"Si65–F78": 5.44, "Si65–Ir63": 2.42, "F78–Ir53": 1.95}, "bonded_neighbours_Å": {"Ir53": "F78 1.95, 9 Ir at 2.70 to 2.74", "Ir63": "Si65 2.42, 9 Ir at 2.70 to 2.77", "Si65": "C66 1.88, C74 1.88, C70 1.88, Ir63 2.42", "F78": "Ir53 1.95"}, "bader_charges_e": {"Ir53": 0.33, "Ir63": -0.56, "Si65": 2.7, "F78": -0.61}, "work_function_eV": 5.37, "d_band_centres_from_the_fermi_level_eV": {"Ir53": -2.57, "Ir63": -2.44}, "dipole_e_Å": 0.16}, {"state": "the path's start", "is": "a minimum", "energy_eV": 0.0, "lengths_Å": {"Si65–F78": 5.42, "Si65–Ir63": 2.42, "F78–Ir53": 1.95}}, {"state": "saddle 1", "is": "a saddle", "energy_eV": 0.27, "lengths_Å": {"Si65–F78": 4.28, "Si65–Ir63": 2.42, "F78–Ir53": 2.12}, "angles_deg": {"Ir63–Si65–F78": 80, "Ir53–F78–Si65": 134}, "imaginary_wavenumber_per_cm": 51, "bonded_neighbours_Å": {"Ir53": "F78 2.12, 9 Ir at 2.65 to 2.77", "Ir63": "Si65 2.42, 9 Ir at 2.71 to 2.76", "Si65": "C70 1.88, C66 1.88, C74 1.88, Ir63 2.42", "F78": "Ir53 2.12, Ir58 2.31"}, "bader_charges_e": {"Ir53": 0.18, "Ir63": -0.55, "Si65": 2.69, "F78": -0.63}, "work_function_eV": 5.26, "dipole_e_Å": 0.22, "other_bonds_since_the_reactants": "Ir58–F78 formed"}, {"state": "intermediate 1", "is": "a minimum", "energy_eV": 0.02, "lengths_Å": {"Si65–F78": 3.2, "Si65–Ir63": 2.44, "F78–Ir53": 3.25}, "other_bonds_since_the_reactants": "Ir58–F78 formed"}, {"state": "saddle 2", "is": "a saddle", "energy_eV": 0.55, "lengths_Å": {"Si65–F78": 1.87, "Si65–Ir63": 2.6, "F78–Ir53": 3.59}, "angles_deg": {"Ir63–Si65–F78": 89, "Ir53–F78–Si65": 161}, "imaginary_wavenumber_per_cm": 65, "bonded_neighbours_Å": {"Ir53": "9 Ir at 2.67 to 2.73", "Ir63": "Si65 2.60, 9 Ir at 2.71 to 2.82", "Si65": "F78 1.87, C66 1.88, C70 1.88, C74 1.97, Ir63 2.60", "F78": "Si65 1.87, Ir58 2.08"}, "bader_charges_e": {"Ir53": -0.07, "Ir63": -0.29, "Si65": 2.71, "F78": -0.78}, "work_function_eV": 5.19, "dipole_e_Å": 0.26, "other_bonds_since_the_reactants": "Ir58–F78 formed"}, {"state": "the path's end", "is": "a minimum", "energy_eV": -0.7, "lengths_Å": {"Si65–F78": 1.66, "Si65–Ir63": 2.39, "F78–Ir53": 3.58}, "bonded_neighbours_Å": {"Ir53": "9 Ir at 2.66 to 2.72", "Ir63": "C74 2.15, Si65 2.39, 9 Ir at 2.73 to 3.01", "Si65": "F78 1.66, C66 1.87, C70 1.87, Ir63 2.39, Ir58 2.97", "F78": "Si65 1.66"}, "bader_charges_e": {"Ir53": -0.07, "Ir63": -0.44, "Si65": 2.77, "F78": -0.86}, "work_function_eV": 4.7, "dipole_e_Å": 0.53, "other_bonds_since_the_reactants": "Ir52–C74, Ir52–H75, Ir58–Si65 and Ir63–C74 formed, and Si65–C74 parted"}, {"state": "the surface after the step", "is": "a minimum", "bonded_neighbours_Å": {"Ir53": "9 Ir at 2.68 to 2.71", "Ir63": "9 Ir at 2.68 to 2.71"}, "bader_charges_e": {"Ir53": -0.07, "Ir63": -0.07}, "work_function_eV": 5.63, "dipole_e_Å": 0.01}, {"state": "the leaving gas", "is": "a molecule of SiC₃H₉F", "lengths_Å": {"Si65–F78": 1.61}, "bonded_neighbours_Å": {"Si65": "F78 1.61, C70 1.86, C74 1.86, C66 1.86", "F78": "Si65 1.61"}, "bader_charges_e": {"Si65": 3.06, "F78": -0.88}, "homo_lumo_gap_eV": {"r²SCAN+rVV10": 7.31}}]}, "structures": {"about": "Positions in Å of the reacting groups and the atoms that hold them, with the vacuum along +z. The slab is periodic in its plane, so two bonded atoms may be printed a cell apart. The minima and saddles are r²SCAN+rVV10's.", "the path's start": "Ir52 1.34 3.90 12.56; Ir53 -2.71 -3.13 12.63; Ir58 -1.36 -0.77 12.56; Ir63 0.00 1.56 12.67; Si65 0.00 1.55 15.10; C66 -1.52 2.42 15.78; H67 -1.48 2.41 16.87; H68 -2.45 1.93 15.47; H69 -1.57 3.47 15.45; C70 -0.01 -0.21 15.76; H71 0.88 -0.77 15.45; H72 -0.01 -0.18 16.86; H73 -0.89 -0.78 15.45; C74 1.52 2.42 15.78; H75 1.57 3.47 15.48; H76 2.44 1.93 15.46; H77 1.48 2.38 16.87; F78 -2.71 -3.13 14.59", "saddle 1": "Ir52 1.35 3.92 12.57; Ir53 -2.69 -3.13 12.61; Ir58 -1.34 -0.80 12.58; Ir63 0.01 1.58 12.68; Si65 0.04 1.54 15.10; C66 -1.60 2.13 15.80; H67 -1.58 2.04 16.89; H68 -2.44 1.54 15.43; H69 -1.79 3.18 15.55; C70 0.36 -0.18 15.78; H71 1.30 -0.61 15.39; H72 0.46 -0.12 16.87; H73 -0.45 -0.88 15.55; C74 1.39 2.66 15.78; H75 1.29 3.70 15.43; H76 2.39 2.31 15.50; H77 1.33 2.67 16.87; F78 -2.24 -2.00 14.34", "saddle 2": "Ir52 1.35 3.91 12.55; Ir53 -2.72 -3.15 12.56; Ir58 -1.37 -0.80 12.58; Ir63 -0.01 1.54 12.70; Si65 -0.37 0.92 15.20; C66 -1.94 1.54 16.02; H67 -1.93 1.25 17.08; H68 -2.84 1.10 15.58; H69 -2.02 2.63 15.97; C70 0.76 -0.23 16.19; H71 1.60 -0.55 15.56; H72 1.19 0.30 17.04; H73 0.24 -1.12 16.53; C74 0.75 2.53 15.45; H75 0.39 3.46 15.00; H76 1.80 2.37 15.23; H77 0.62 2.62 16.54; F78 -1.28 -0.62 14.66", "the path's end": "Ir52 1.36 3.92 12.63; Ir53 -2.71 -3.13 12.55; Ir58 -1.37 -0.80 12.57; Ir63 0.00 1.57 12.97; Si65 -0.71 0.66 15.07; C66 -2.05 1.64 15.93; H67 -2.13 1.30 16.97; H68 -3.01 1.45 15.45; H69 -1.89 2.72 15.93; C70 0.69 0.28 16.25; H71 1.57 -0.12 15.74; H72 1.00 1.15 16.83; H73 0.33 -0.48 16.95; C74 0.83 2.85 14.49; H75 1.39 3.96 14.36; H76 1.63 2.35 15.03; H77 0.06 3.21 15.17; F78 -1.41 -0.84 14.97"}, "notes_on_the_results": {"doubts": ["At the path's end the leaving molecule's central atom is still bonded to the metal. Its release may have a saddle of its own, which wasn't sought, so the largest rise may be too low.", "By the path's end, Ir52–C74, Ir58–Si65 and Ir63–C74 formed, and Si65–C74 parted too. The equation doesn't show that, and the energies include it."]}, "run_times": ["search for the lowest product with the learned potential PET-MAD and D3(BJ), 2 runs (78 atoms): 69 to 332 s each on 16 vCPUs (AMD EPYC, Intel Xeon).", "first guesses at the step's saddles with the learned potential PET-MAD and D3(BJ), 2 runs (78 atoms): 343 to 793 s each on 16 vCPUs (AMD EPYC).", "relaxations with a learned potential, and not DFT, 2 runs (64 to 78 atoms): 2 to 41 s each on one shared H100.", "checks of the proposed structures with the learned potential PET-MAD and D3(BJ), 3 runs (78 atoms): 15 to 81 s each on 8 vCPUs (AMD EPYC, Intel Xeon).", "r²SCAN+rVV10 relaxation in our DFT code, with the learned potential PET-MAD choosing the steps, 9 runs (64 to 78 atoms): 104 to 678 s each on 16 vCPUs (AMD EPYC, AMD EPYC 9755, Intel Xeon, Intel Xeon 6975P-C, Intel Xeon Platinum 8375C).", "r²SCAN+rVV10 single point in our DFT code, with a search for lower electronic states, 14 runs (64 to 78 atoms): 474 to 2,508 s each on 16 vCPUs (AMD EPYC, AMD EPYC 9755, Intel Xeon).", "r²SCAN+rVV10 relaxation of a molecule in our DFT code, with the learned potential PET-MAD choosing the steps, 3 runs (14 atoms): 29 to 42 s each on 8 vCPUs (AMD EPYC).", "r²SCAN+rVV10 single point of a molecule in our DFT code, with a search for lower electronic states, 3 runs (14 atoms): 41 to 48 s each on 8 vCPUs (AMD EPYC, AMD EPYC 9755).", "search for the step's paths with the learned potential PET-MAD and D3(BJ) (78 atoms): 3,295 s on 16 vCPUs (AMD EPYC).", "searches for saddles and their ends with a learned potential, and not DFT, 2 runs (78 atoms): 8 to 65 s each on one shared H100.", "turning groups about their bonds, with no energies: 3 s on 4 vCPUs (AMD EPYC).", "r²SCAN+rVV10 search for saddles and their ends in our DFT code, with the learned potential PET-MAD choosing the steps (78 atoms): 32,271 s on 16 vCPUs (Intel Xeon).", "rev-vdW-DF2 single point of a molecule in our DFT code, with a search for lower electronic states (14 atoms): 50 s on 8 vCPUs (Intel Xeon).", "RPBE single point of a molecule in our DFT code, with a search for lower electronic states (14 atoms): 25 s on 8 vCPUs (Intel Xeon).", "rev-vdW-DF2 single point in our DFT code, with a search for lower electronic states (78 atoms): 338 s on 16 vCPUs (AMD EPYC).", "RPBE single point in our DFT code, with a search for lower electronic states (78 atoms): 407 s on 16 vCPUs (Intel Xeon).", "rev-vdW-DF2 single points on 4 structures in our DFT code, with a search for lower electronic states (78 atoms): 2,577 s on 16 vCPUs (Intel Xeon).", "RPBE single points on 4 structures in our DFT code, with a search for lower electronic states (78 atoms): 1,532 s on 16 vCPUs (AMD EPYC).", "r²SCAN+rVV10 force constants by finite differences in our DFT code, 5 runs (64 to 78 atoms): 578 to 10,980 s each on 16 vCPUs (AMD EPYC, Intel Xeon).", "r²SCAN+rVV10 force constants by finite differences in our DFT code (14 atoms): 710 s on 8 vCPUs (Intel Xeon)."]}